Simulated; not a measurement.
{"material": "amorphous ZrO₂", "nominal_atomic_percent": {"O": 66.67, "Zr": 33.33}, "how_its_cells_were_made": "The learned potential PET-MAD-S 1.6 cooled 6 melts of about 99 atoms (starting temperature 3600 to 4200 K) at 80 to 92 K/ps, with its pressure corrected to DFT's, to 45% of their starting temperature, and then to 300 K in a few ps. VASP, in r²SCAN+rVV10 without spin, then relaxed each glass's atoms and volume at 0 K. Springs kept the hot anions from pairing. So fast a quench leaves more disorder than a real glass has, and the composition may really crystallise or unmix.", "cell": "Number 5 of 6. One cell's values scatter about the glass's.", "atoms_in_the_cell": {"O": 66, "Zr": 33}, "structure": {"method": "A learned potential's quench, last relaxed in r²SCAN+rVV10 by our DFT code.", "cubic_cell_side_angstrom": 10.629, "positions_angstrom": {"O": [[2.56, 2.18, 8.81], [9.12, 1.59, 9.25], [1.03, 1.58, 0.18], [8.18, 8.25, 1.36], [9.62, 7.91, 3.78], [7.34, 3.42, 7.6], [8.57, 5.75, 1.66], [7.25, 6.38, 7.17], [4.93, 10.56, 9.67], [1.36, 10.2, 5.82], [3.66, 4.8, 3.51], [2.85, 1.75, 5.82], [1.2, 6.51, 4.02], [4.71, 3.5, 5.52], [4.99, 2.36, 7.81], [7.15, 6.47, 4.14], [5.84, 8.17, 0.31], [1.47, 3.07, 4.15], [7.51, 1.34, 4.75], [0.29, 0.89, 7.72], [9.9, 1.16, 4.75], [10.6, 6.36, 0.13], [0.58, 8.39, 1.38], [5.98, 4.9, 2.16], [7.49, 3.56, 10.43], [1.22, 3.4, 7.13], [10.24, 4.52, 3.28], [6.83, 5.99, 10.36], [7.05, 0.82, 7.7], [5.32, 10.15, 1.9], [0.33, 9.96, 3.5], [5.47, 2.39, 3.22], [7.06, 8.96, 7.27], [1.61, 5.51, 1.8], [1.74, 7.86, 6.66], [4.87, 8.01, 8.52], [7.36, 3.96, 5.03], [2.66, 8.52, 4.06], [3.26, 10.23, 7.61], [2.86, 2.45, 1.83], [7.87, 9.37, 9.57], [9.69, 4.38, 8.52], [7.84, 0.14, 2.53], [4.99, 6.25, 5.81], [7.05, 1.21, 0.29], [10.11, 6.08, 6.07], [10.4, 1.85, 2.35], [2.31, 7.94, 9.19], [7.99, 2.84, 2.22], [5.25, 0.51, 5.74], [10.37, 9.29, 8.89], [8.86, 6.98, 9.21], [3.35, 7.1, 0.86], [5.03, 7.1, 3.03], [9.71, 10.4, 0.68], [1.7, 4.07, 10.32], [3.36, 5.36, 8.57], [6.95, 9.29, 4.43], [2.65, 10.2, 0.49], [9.48, 9.5, 6.13], [10.03, 3.55, 0.36], [3.71, 0.55, 3.66], [9.86, 3.47, 5.75], [4.63, 8.69, 6.06], [4.92, 2.67, 10.51], [2.62, 5.24, 6.14]], "Zr": [[3.1, 6.7, 2.92], [6.37, 2.39, 6.11], [1.44, 9.51, 7.84], [6.96, 9.9, 0.83], [10.3, 6.46, 2.43], [0.69, 8.34, 4.86], [5.63, 5.06, 4.25], [8.63, 4.89, 6.81], [1.04, 3.42, 1.72], [3.34, 10.14, 5.3], [6.58, 2.28, 9.14], [3.94, 8.75, 10.34], [0.81, 4.85, 5.27], [0.4, 2.73, 9.07], [0.84, 10.44, 1.64], [5.93, 0.31, 3.63], [3.22, 1.52, 10.55], [3.31, 3.51, 7.35], [6.71, 6.77, 1.75], [6.16, 3.11, 1.44], [8.79, 5.17, 10.28], [5.35, 10.12, 7.63], [9.03, 1.77, 0.73], [8.91, 10.04, 4.17], [3.48, 6.84, 7.14], [9.02, 2.81, 3.95], [3.44, 2.61, 3.95], [6.5, 7.69, 5.62], [0.8, 1.71, 5.92], [8.84, 10.37, 7.93], [9.71, 8.36, 10.55], [6.92, 7.5, 8.98], [1.99, 6.03, 10.35]]}}, "density": {"method": "The volume that VASP's r²SCAN+rVV10 gave after the learned potential's quench.", "known_error": "It was 4% from the measured density (root mean square) in 45 oxide glasses and dense films.", "g_per_cm3": 5.62}, "thermal_conductivity": {"method": "Calculated by the harmonic theory of Allen and Feldman, in r²SCAN+rVV10 without spin, by our plane-wave PAW DFT code. That relaxed the cell's atoms again at its volume, to 0.003 eV/Å, and found its force constants by perturbation theory, at 500 eV and Γ. They were interpolated to 4×4×4 wavevectors, with the long-ranged forces of the Born charges. A mode's diffusivity sums its couplings to the others by the heat flux, and we gave that sum's delta function a Gaussian's standard deviation of 1.2 meV, which is four spacings of the lower half of the modes. The modes have Bose–Einstein statistics, and the structure is frozen at every temperature. Anharmonicity, the long free paths of sound waves, any electrons' heat and a film's interfaces are left out.", "known_error": "It usually reads low, and it failed its check on films. For about 55 bulk oxide glasses at room temperature, it gave a median 0.8 of the measured value, and 0.65 to 1.1 for eight in ten. About a quarter of those were measured as diffusivities, which we multiplied by our own heat capacities. For 19 oxide and nitride films the median was 0.8 too, but that range was 0.5 to 1.6, and it predicted the changes between one laboratory's films no better than assuming none. In–Zn and In–Ga–Zn oxides read 0.45 to 0.75, and no oxide of Hf or Zr could be checked. Other temperatures are nearly unchecked, and the cold values can be much lower still, as Si₃N₄'s was at 100 K.", "at_300_k_w_per_m_k": 1.08, "along_x_y_and_z_at_300_k_w_per_m_k": [1.12, 1.04, 1.08], "by_temperature_w_per_m_k": {"100 K": 0.499, "150 K": 0.726, "200 K": 0.889, "250 K": 1.0, "300 K": 1.08, "400 K": 1.17, "500 K": 1.23, "600 K": 1.26}}, "dielectric_response": {"method": "Perturbation theory in r²SCAN+rVV10 by our DFT code, on a shifted 2×2×2 mesh, with the ions' part from the harmonic modes at Γ. One soft mode can dominate that part in a cell.", "known_error": "These weren't themselves checked against measurements. In 356 oxide cells both constants were a median 2% above those of a method in VASP, whose static constant erred by about 25% against measured oxides. That one was 1.6 to 1.8 times too high for five of nine films with much La or Zr, and only 0.4 to 0.6 of the four highest measured constants, those of Nb₂O₅, SrTa₂O₆, LaLuO₃ and a bismuth borate.", "electronic_dielectric_constant": 4.85, "static_dielectric_constant": 24.8, "mean_born_charges_e": {"O": -2.58, "Zr": 5.16}}, "run_times": ["r²SCAN+rVV10 relaxation, perturbation theory with a field and Allen–Feldman sums in our DFT code (99 atoms): 529 s on 16 vCPUs (AMD EPYC)."]}